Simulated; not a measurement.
{"formula": "InGa3O6", "space_group": "P-1", "property": "point defect", "of": {"defect": "interstitial Ga"}, "method": {"name": "DD-RSH-CAM supercell at one k-point, with the atoms held where r²SCAN left them after a search in PBEsol, and corrected for its size", "program": "VASP 6.6.1, with our DFT code for the band gap and the permittivities, and pydefect 0.10.1 for the correction", "known_error": "This sort of defect wasn't checked systematically, but donors' levels deeper than 0.1 eV were 0.4 eV from measured ones on average, and anion vacancies' 0.2 eV."}, "notes": ["Charges from +3 to +1 were calculated, in a supercell of 80 atoms whose images lie 9.7 Å apart. There, at one mean-value k-point, away from Γ, VASP relaxed six defect structures with PBEsol, and then, with r²SCAN, the best at each charge that the defect held. A relaxation stops, often at its first step in the second functional, once it is predicted to gain under 4 meV more in the first or 8 meV in the second, and that gain is counted. One that runs out of steps may have up to 50 meV left. The size correction (after Kumagai and Oba) uses a static permittivity of 9.4 to 12.1 by axis.", "Only its likeliest places were calculated, so a lower one may have been missed.", "The remaining notes are on the crystal's structure and ground state.", "The gap in r²SCAN is typically 20 to 30% too narrow, by our tests."], "caution": "Some of these results are doubtful; see the notes after them.", "values": {"stable_charges": null, "transition_levels": null}, "structure": {"cell": {"a": 6.289, "b": 6.498, "c": 6.677, "alpha": 72, "beta": 61.95, "gamma": 75.79}, "sites": [["In", "2i", 0.0768, 0.3118, 0.195], ["Ga", "2i", 0.1081, 0.1729, 0.7089], ["Ga", "2i", 0.4052, 0.8117, 0.2941], ["Ga", "2i", 0.4222, 0.6883, 0.8169], ["O", "2i", 0.0628, 0.6664, 0.0614], ["O", "2i", 0.1295, 0.9665, 0.2635], ["O", "2i", 0.2392, 0.3233, 0.4042], ["O", "2i", 0.3013, 0.6778, 0.6035], ["O", "2i", 0.3683, 0.0101, 0.7688], ["O", "2i", 0.4555, 0.3527, 0.9321]], "relaxed_in": "r²SCAN", "starting_structure": "an ordered model of a disordered alloy, made by putting other elements into a structure from the Materials Project or the Crystallography Open Database and relaxing it with the learned potential PET-OMat"}, "ground_state": {"method": "r²SCAN", "program": "our DFT code", "energy_above_hull_meV_per_atom": 12, "magnetic_order": "none"}, "notes_on_the_results": {"notes": ["VASP then ran DD-RSH-CAM on three of the defect's structures and on the perfect cell, with the atoms held. Those are the states that were stable in r²SCAN or might become so, and the hybrid hasn't tested any other charge. The valence-band top is the perfect cell's highest level, moved by r²SCAN's step from its k-point to the true top, and the gap of 5.2 eV is DD-RSH-CAM's by our DFT code. DD-RSH-CAM's share of exact exchange falls from 100% at short range to 26% at long range, which is the inverse of the crystal's electronic permittivity, and is half way between at 0.3 Å.", "Its levels in DD-RSH-CAM aren't settled, since at a charge of +2 a carrier has a wide orbital, which in so small a cell gains up to 0.5 eV too much by exchange with itself.", "Counting from the valence-band top, the study from r²SCAN's energies, in HSE06's gap of 3.8 eV, has (+3/+2) at 3.63 eV; (+2/+1) at 3.67 eV; (+1/0) shallow, about 0.03 eV from the conduction-band bottom by a hydrogen-like model. That puts (+3/+2) 0.13 eV and (+2/+1) 0.09 eV below HSE06's conduction-band bottom.", "These further numbers aren't settled. By DD-RSH-CAM's own states, at +3, +2 and +1, (+3/+2) lies 0.62 eV below the conduction-band bottom. The energy of so spread an electron depends on the cell. At its one k-point, the perfect crystal's lowest empty level lies 1.02 eV above the conduction-band bottom, and the electron gains up to 0.48 eV by exchange with itself."]}, "run_times": {"this_property": ["Our DFT code, r²SCAN DFPT permittivity and Born charges with their ground state (20 atoms, 80 k-points, 80-point k-mesh for the density and further k-points of its own for the field's response): 96 s on 16 vCPUs (AMD EPYC).", "Our DFT code, RPA@r²SCAN dielectric matrix at one q-point with its ground state (20 atoms, 4 k-points, 949 empty bands, 150 eV screening cutoff): 23 s on 16 vCPUs (AMD EPYC).", "Our DFT code, DD-RSH-CAM single point (20 atoms, 48 k-points): 2.4 min on 16 vCPUs (AMD EPYC).", "Our DFT code, DD-RSH-CAM's screened stand-in single point with band energies (20 atoms, 48 k-points, bands at 3 k-points): 2.6 min on 16 vCPUs (AMD EPYC).", "Our DFT code, r²SCAN single point (20 atoms, 48 k-points): 10 s on 4 vCPUs (AMD EPYC).", "Our DFT code, HSE06 single point with band energies (20 atoms, 48 k-points, bands at 3 k-points): 2.9 min on 16 vCPUs (AMD EPYC).", "Our DFT code, r²SCAN single point with band energies (20 atoms, 100 k-points, bands at 4 k-points): 9 s on 16 vCPUs (AMD EPYC).", "Our DFT code, r²SCAN DFPT Γ-point phonons, permittivity and Born charges with their ground state (20 atoms, 80 k-points, 80-point k-mesh for the density and further k-points of its own for the field's response): 2.5 min on 16 vCPUs (AMD EPYC).", "pydefect, finite-size charge corrections, 15 runs: 2 to 6 s each on 4 vCPUs, summing to 39 s.", "Its runs, timed or not, include those on the perfect crystal, and the semilocal search for the defect's structures."]}}